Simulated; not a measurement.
{"formula": "Rh4CuGa3", "space_group": "Pmmm", "property": "electric field gradients and quadrupole couplings", "method": {"name": "r²SCAN", "program": "dft", "known_error": "In our tests on 74 crystals, 83 quadrupole couplings of various elements lay typically 10% from the measured ones, and within 25% four times in five, though small ones can be far off."}, "notes": ["The gradients are for atoms at rest. Vzz is the tensor's principal value of largest size. A coupling is the size of eQVzz/h, for the isotope's tabulated quadrupole moment Q (Stone, IAEA, INDC(NDS)-0833, 2021). A site's number counts its element's sites in the structure's order."], "caution": "Some of these results are doubtful; see the notes after them.", "values": {"sites": {"Rh1": {"Vzz_1e21_V_per_m2": 3.69, "asymmetry": 0.51}, "Rh2": {"Vzz_1e21_V_per_m2": 1.69, "asymmetry": 0.25}, "Rh3": {"Vzz_1e21_V_per_m2": 1.82, "asymmetry": 0.88}, "Cu": {"Vzz_1e21_V_per_m2": -1.35, "asymmetry": 0.43, "Vzz_axis": "along a", "isotope": "63Cu", "quadrupole_coupling_size_MHz": 7.21, "highest_NQR_line_MHz": 3.71}, "Ga1": {"Vzz_1e21_V_per_m2": 1.78, "asymmetry": 0.81, "isotope": "69Ga", "quadrupole_coupling_size_MHz": 7.35, "highest_NQR_line_MHz": 4.05}, "Ga2": {"Vzz_1e21_V_per_m2": 0.9, "asymmetry": 0.42, "isotope": "69Ga", "quadrupole_coupling_size_MHz": 3.73, "highest_NQR_line_MHz": 1.92}}}, "structure": {"cell": {"a": 2.987, "b": 4.218, "c": 8.434}, "sites": [["Rh", "1a", 0, 0, 0], ["Rh", "1c", 0, 0, 0.5], ["Rh", "2r", 0, 0.5, 0.2561], ["Cu", "1f", 0.5, 0.5, 0], ["Ga", "1h", 0.5, 0.5, 0.5], ["Ga", "2s", 0.5, 0, 0.2416]], "relaxed_in": "r²SCAN", "starting_structure": "a calculated one from the Alexandria database"}, "ground_state": {"method": "r²SCAN", "program": "dft", "energy_above_hull_meV_per_atom": 24, "magnetic_order": "none"}, "notes_on_the_results": {"notes": ["By Löwdin's projections, Cu's d orbitals hold 9.71 electrons, and dxy + dx²−y² − (dxz + dyz)/2 − dz² is −0.02, with z along the axis of Vzz. These counts move charge from anions to cations, so they compare only between sites with like neighbours, and to about 0.03 electron. A positive imbalance makes Vzz more positive, but uneven p orbitals, which aren't counted, often outweigh it.", "At Rh1, Rh2, Rh3, Ga1 and Ga2, a coarser mesh of k-points may change the gradient by up to a quarter, or by 0.04 × 10²¹ V/m² where it is small.", "Where the asymmetry is near 1, Vzz's sign and axis say little.", "The remaining notes are on the crystal's structure and ground state.", "The crystal lies 24 meV per atom above another structure of this formula, one built by analogy with a form of ErRh₄Ga₃, in space group R-3m."]}, "run_times": {"this_property": ["r²SCAN single point with electric field gradients, 2 runs (8 atoms): 18 s (1,728 k-points) and 30 s (3,640 k-points) on 16 vCPUs (AMD EPYC).", "r²SCAN single point (8 atoms, 840 k-points): 43 s on 4 vCPUs (AMD EPYC).", "Together these used 16 vCPU-minutes."]}}